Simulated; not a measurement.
{"material": "amorphous Hf₄₄Ta₂₉Al₂₂Sc₅ oxide", "family": "amorphous high-κ oxides", "design": {"base": "Hf", "second": "Ta", "second_percent": 29, "third": "Al", "third_percent": 22, "fourth": "Sc", "fourth_percent": 5, "nitrogen": 0}, "nominal_atomic_percent": {"Al": 7.31, "Hf": 14.62, "O": 66.78, "Sc": 1.66, "Ta": 9.63}, "method": "One cell of this glass, which learned potentials quenched from the melt and DFT then relaxed. One cell's values scatter about the glass's. Springs kept the hot anions from pairing. So fast a quench leaves more disorder than a real glass has, and the composition may really crystallise or unmix. VASP then calculated the cells in r²SCAN+rVV10 at one k-point, without spin. A cell counts as relaxed if no force is over 0.15 eV/Å. A learned potential proposes how the ions follow a strain or a field, and directions in which it slides are pinned. That can leave one cell's modulus a fifth too high. The moduli are Voigt's averages, an upper bound. Neighbours are counted within 1.32 times the cation's usual distance to its three nearest anions, and their means are over the cations. The mean bond length averages each kind of bond's median. The formation energy is from the elements' crystals and molecules, whose runs had their own cutoff and k-meshes, with no correction. The electrons' responses are plain r²SCAN's. The spectrum is of independent electrons on a finer mesh, with the empty bands raised by HSE06's shift. Tauc's line is fitted where α is 30,000 to 200,000 per cm, and no gap is given where it ends well below the cells' lowest transitions. The index is at 633 nm, from ε∞ in a finite field, with that spectrum's dispersion.", "check_against_measurements": {"summary": "Against measurements on dense films and bulk glasses of oxides and oxynitrides, this method's mean error, and its root-mean-square error in a change, were: density 1% low and 5% (45 cases); Young's modulus 18% low and 21% (29 cases); index 1% high and 3% (34 cases); dielectric constant κ 3% low and 37% (76 cases); Tauc gap 13% low and 23% (31 cases, and 1 with no value). Over amorphous materials of all sorts, they were 1% high and 2% for 50 bond lengths, and 1% high and 13% for 53 coordination numbers. No formation energy or thermal conductivity was compared.", "properties": {"density": {"bar": "met", "least_change_taken_as_resolved": "12%"}, "Young's modulus": {"bar": "missed, with an error in a change of 21% (23% among films), against a bar of 11% and 64% for predicting no change", "least_change_taken_as_resolved": "26%"}, "refractive index": {"bar": "missed, with an error in a change of 4.1% among films, against a bar of 3.5% and 19% for predicting no change", "least_change_taken_as_resolved": "7%"}, "dielectric constant κ": {"bar": "missed, with an error in a change of 37% (45% among films), against a bar of 15% and 90% for predicting no change", "least_change_taken_as_resolved": "57%"}, "Tauc gap": {"bar": "missed, with an error in a change of 23%, against a bar of 9% and 39% for predicting no change", "least_change_taken_as_resolved": "26%"}, "mean bond length": {"bar": "missed, with an error in a change of 2.7% among films, against a bar of 2% and 22% for predicting no change", "least_change_taken_as_resolved": "4%"}, "mean coordination number": {"bar": "missed, with an error in a change of 13% (15% among films), against a bar of 10% and 69% for predicting no change", "least_change_taken_as_resolved": "17%"}}}, "atoms_in_the_cell": {"Al": 7, "Hf": 15, "O": 67, "Sc": 1, "Ta": 10}, "density_g_per_cm3": 7.854, "youngs_modulus_gpa": 147.21, "mean_coordination": 5.879, "mean_bond_length_angstrom": 2.017, "formation_energy_ev_per_atom": -3.404, "bulk_modulus_gpa": 114.071, "shear_modulus_gpa": 57.284, "failures": [], "structure_from_the_learned_potential": {"cubic_cell_side_angstrom": 10.714, "positions_angstrom": {"Al": [[5.25, 4.545, 5.673], [2.868, 9.884, 1.243], [6.695, 9.511, 4.47], [2.246, 9.046, 9.14], [6.702, 6.705, 9.113], [5.022, 10.331, 9.827], [10.661, 2.593, 10.557]], "Hf": [[6.092, 1.656, 3.342], [4.354, 7.27, 3.396], [0.594, 4.232, 2.872], [4.636, 8.905, 6.81], [7.233, 0.575, 6.951], [7.52, 7.257, 6.178], [3.885, 3.962, 3.144], [1.97, 9.553, 4.079], [8.432, 4.356, 4.689], [9.14, 5.827, 0.772], [1.908, 6.511, 0.195], [2.335, 0.767, 6.723], [9.69, 7.278, 3.721], [6.575, 3.015, 0.187], [5.61, 5.928, 1.023]], "O": [[5.047, 6.167, 9.722], [5.358, 8.321, 4.832], [1.93, 0.039, 8.6], [6.751, 5.421, 5.525], [2.261, 3.615, 1.854], [10.224, 3.252, 4.386], [6.408, 2.464, 6.834], [5.982, 7.259, 7.62], [0.212, 8.795, 3.8], [7.756, 5.364, 8.727], [0.809, 7.013, 6.512], [7.68, 2.647, 9.252], [8.894, 7.506, 7.674], [0.278, 8.959, 8.77], [8.809, 1.28, 5.968], [10.525, 2.41, 1.655], [10.698, 4.978, 8.181], [2.609, 4.987, 9.579], [4.864, 2.644, 9.766], [4.249, 2.005, 2.52], [2.185, 8.655, 0.19], [1.643, 2.78, 10.023], [9.064, 6.242, 5.331], [6.713, 9.361, 6.572], [8.081, 8.403, 4.56], [8.782, 7.562, 1.933], [9.871, 0.675, 3.621], [6.672, 10.018, 2.756], [4.818, 4.437, 7.439], [7.377, 7.161, 10.677], [2.314, 4.932, 7.063], [3.454, 6.491, 1.503], [10.546, 0.747, 10.501], [2.123, 4.222, 4.285], [7.296, 4.78, 0.832], [5.341, 5.485, 2.976], [2.837, 9.585, 5.971], [8.952, 10.049, 1.287], [8.68, 10.646, 8.305], [7.321, 3.108, 3.722], [4.885, 3.121, 4.694], [8.787, 3.788, 6.63], [6.344, 9.573, 10.645], [6.471, 0.478, 4.949], [1.58, 0.78, 4.739], [6.866, 1.656, 1.453], [0.229, 0.22, 6.773], [0.588, 5.992, 4.084], [9.235, 5.169, 2.835], [3.5, 9.22, 2.737], [9.643, 4.065, 10.462], [3.571, 7.142, 6.841], [10.455, 6.755, 10.102], [5.878, 7.72, 2.018], [4.0, 5.627, 4.885], [4.384, 0.591, 6.844], [2.121, 7.234, 8.884], [0.53, 5.714, 1.427], [4.821, 3.981, 1.051], [3.031, 2.485, 7.79], [2.564, 7.551, 4.349], [3.799, 0.282, 0.242], [1.412, 10.583, 2.044], [10.373, 2.396, 8.643], [1.0, 2.582, 6.539], [4.08, 9.193, 8.791], [5.927, 0.638, 8.692]], "Sc": [[3.391, 2.484, 0.57]], "Ta": [[3.734, 5.87, 8.237], [4.938, 2.199, 7.908], [2.045, 5.983, 5.35], [10.627, 7.073, 8.181], [10.465, 1.556, 5.256], [1.385, 3.548, 8.196], [8.856, 3.888, 8.458], [10.336, 0.473, 1.837], [7.335, 8.919, 1.335], [10.458, 0.092, 8.634]]}}, "structure_relaxed_by_dft": {"cubic_cell_side_angstrom": 10.699, "positions_angstrom": {"Al": [[5.244, 4.526, 5.667], [2.869, 9.875, 1.244], [6.688, 9.501, 4.463], [2.237, 9.029, 9.127], [6.688, 6.699, 9.093], [5.012, 10.309, 9.807], [10.654, 2.582, 10.55]], "Hf": [[6.084, 1.629, 3.335], [4.353, 7.251, 3.391], [0.607, 4.236, 2.874], [4.622, 8.912, 6.785], [7.22, 0.571, 6.949], [7.485, 7.243, 6.157], [3.886, 3.954, 3.134], [1.973, 9.543, 4.06], [8.423, 4.352, 4.678], [9.128, 5.82, 0.77], [1.91, 6.496, 0.2], [2.328, 0.777, 6.71], [9.673, 7.27, 3.72], [6.581, 3.008, 0.181], [5.614, 5.917, 1.024]], "O": [[5.032, 6.169, 9.718], [5.363, 8.304, 4.832], [1.929, 0.036, 8.585], [6.737, 5.406, 5.513], [2.269, 3.631, 1.832], [10.222, 3.265, 4.38], [6.411, 2.472, 6.82], [5.923, 7.222, 7.605], [0.208, 8.796, 3.76], [7.702, 5.324, 8.73], [0.789, 7.013, 6.506], [7.692, 2.604, 9.239], [8.831, 7.464, 7.699], [0.275, 8.94, 8.752], [8.793, 1.266, 5.968], [10.527, 2.415, 1.666], [10.674, 4.979, 8.171], [2.61, 4.978, 9.553], [4.865, 2.653, 9.753], [4.235, 1.989, 2.509], [2.181, 8.638, 0.195], [1.65, 2.774, 10.016], [9.039, 6.24, 5.332], [6.708, 9.332, 6.587], [8.072, 8.401, 4.556], [8.76, 7.549, 1.932], [9.839, 0.686, 3.617], [6.657, 10.017, 2.755], [4.808, 4.429, 7.427], [7.374, 7.148, 10.653], [2.324, 4.937, 7.053], [3.456, 6.478, 1.513], [10.525, 0.749, 10.496], [2.133, 4.226, 4.277], [7.298, 4.768, 0.841], [5.344, 5.469, 2.975], [2.834, 9.591, 5.947], [8.934, 10.036, 1.279], [8.666, 10.609, 8.3], [7.326, 3.066, 3.737], [4.884, 3.106, 4.682], [8.788, 3.779, 6.616], [6.322, 9.536, 10.62], [6.447, 0.468, 4.959], [1.566, 0.785, 4.727], [6.861, 1.651, 1.45], [0.226, 0.228, 6.761], [0.575, 5.987, 4.098], [9.226, 5.171, 2.834], [3.517, 9.217, 2.734], [9.644, 4.055, 10.449], [3.533, 7.152, 6.793], [10.449, 6.742, 10.092], [5.889, 7.7, 2.036], [4.004, 5.62, 4.882], [4.384, 0.594, 6.829], [2.131, 7.219, 8.867], [0.531, 5.733, 1.444], [4.832, 3.975, 1.054], [3.025, 2.486, 7.774], [2.554, 7.55, 4.322], [3.792, 0.28, 0.23], [1.428, 10.583, 2.046], [10.374, 2.392, 8.635], [0.999, 2.596, 6.531], [4.065, 9.171, 8.77], [5.91, 0.637, 8.684]], "Sc": [[3.396, 2.481, 0.568]], "Ta": [[3.744, 5.898, 8.211], [4.935, 2.208, 7.894], [2.048, 5.992, 5.346], [10.589, 7.063, 8.17], [10.449, 1.565, 5.248], [1.395, 3.557, 8.198], [8.843, 3.875, 8.448], [10.322, 0.471, 1.84], [7.323, 8.9, 1.332], [10.442, 0.096, 8.621]]}}, "run_times": ["melt and quench on the learned potential PET-MAD-S 1.6 (with VASP's single points, to correct its pressure), 6 runs (96 to 102 atoms): 6,196 to 7,152 s each on 4 vCPUs (AMD EPYC).", "r²SCAN+rVV10 relaxation in VASP, 6 runs (96 to 102 atoms): 322 to 759 s each on 16 vCPUs (AMD EPYC, Intel Xeon).", "r²SCAN response to a field in VASP, 4 runs (96 to 102 atoms): 909 to 2,084 s each on 16 vCPUs (AMD EPYC, Intel Xeon).", "r²SCAN+rVV10 force constants in VASP, 4 runs (96 to 102 atoms): 874 to 1,953 s each on 16 vCPUs (AMD EPYC, Intel Xeon).", "r²SCAN+rVV10 elastic constants in VASP, 6 runs (96 to 102 atoms): 818 to 1,471 s each on 16 vCPUs (AMD EPYC, Intel Xeon).", "HSE06 levels in VASP, 4 runs (96 to 102 atoms): 214 to 593 s each on 16 vCPUs (AMD EPYC, Intel Xeon).", "r²SCAN optical spectrum in VASP, 4 runs (96 to 102 atoms): 510 to 777 s each on 16 vCPUs (AMD EPYC, Intel Xeon)."]}